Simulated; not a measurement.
{"formula": "BaHgF4", "space_group": "C2/c", "property": "electric field gradients and quadrupole couplings", "method": {"name": "r²SCAN", "program": "dft", "known_error": "These runs use's own PAW data, which differ from the ground state's."}, "notes": ["The gradients are for atoms at rest. Vzz is the tensor's principal value of largest size. A coupling is the size of eQVzz/h, for the isotope's tabulated quadrupole moment Q (Stone, IAEA, INDC(NDS)-0833, 2021). A site's number counts its element's sites in the structure's order.", "Spin–orbit coupling is left out, which can move the gradients at and beside Hg. In our tests it moved some heavy elements' by next to nothing, and Bi's in Bi₂Se₃ by over half.", "We haven't compared a gradient at Hg with measurement, so the known error doesn't cover it.", "The remaining notes are on the crystal's structure and ground state.", "The gap of a halide in r²SCAN is typically 25 to 35% too narrow, by our tests.", "With spin–orbit coupling a gap in r²SCAN is usually too narrow, so it needn't be nearer the real one than the gap without."], "caution": "Some of these results are doubtful; see the notes after them.", "structure": {"cell": {"a": 12.724, "b": 6.076, "c": 6.129, "beta": 114.15}, "sites": [["Ba", "4e", 0, 0.2335, 0.25], ["Hg", "4c", 0.25, 0.25, 0], ["F", "8f", 0.1155, 0.4375, 0.0257], ["F", "8f", 0.1393, 0.0327, 0.6444]], "relaxed_in": "r²SCAN", "starting_structure": "a calculated one from the Open Quantum Materials Database"}, "values": {"sites": {"Ba": {"Vzz_1e21_V_per_m2": 1.17, "asymmetry": 0.08, "isotope": "137Ba", "quadrupole_coupling_size_MHz": 6.68, "highest_NQR_line_MHz": 3.35}, "Hg": {"Vzz_1e21_V_per_m2": -30.9, "asymmetry": 0.9, "Vzz_axis": "towards a neighbouring F", "isotope": "201Hg", "quadrupole_coupling_size_MHz": 289, "highest_NQR_line_MHz": 163}, "F1": {"Vzz_1e21_V_per_m2": 11.2, "asymmetry": 0.06}, "F2": {"Vzz_1e21_V_per_m2": 3.7, "asymmetry": 0.74}}}, "ground_state": {"method": "r²SCAN", "program": "dft", "energy_above_hull_meV_per_atom": 26, "magnetic_order": "none"}, "notes_on_the_results": {"notes": ["Where the asymmetry is near 1, Vzz's sign and axis say little."]}, "run_times": {"this_property": ["r²SCAN single point with electric field gradients (12 atoms, 200 k-points): 30 s on 4 vCPUs (Intel Xeon)."]}}